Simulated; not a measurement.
{"subject": "A step of wet etching: the Si–O bond of SiF₃–OSi(OH)₃, attacked in water by H₂SO₄, with 3 further water molecules", "context": "The cluster is a free molecule that stands for one site of SiO₂, with no lattice to hold it. The etchant is met in hot sulfuric acid. Clusters and etchants are crossed systematically, so this needn't be a workable etch, and one step's rate isn't a film's etch rate.", "cluster_smiles": "O[Si](O)(O)[O:2][Si:1](F)(F)F", "etchant_smiles": "[OH:3]S(O)(=O)=O", "numbered_atoms": "1 is the centre, 2 leaves it, and 3 or an atom like it attacks. Protons on N, O, S and halogens are free to move, so the names are of the starting forms.", "total_charge": 0, "method": {"search": "A learned potential (OrbMol-v2), with a correction for the solvent that we fitted to DFT, searched at random for the complexes, intermediates and saddles, with protons passing directly or by way of the other molecules. It kept only paths on which the named etchant breaks the named bond, though a water may bind the centre too, and which leave the cluster's other bonds whole. So an attack by another of the molecules, on another bond or on a capping group may be faster. Most of that search ran on a quicker network that we taught to copy the potential, which then refined the lowest. All structures are closed shells, so no path by way of radicals, or of the solid's own electrons and holes, was searched.", "structures_and_vibrations": "B3LYP-D4 in PySCF, in a C-PCM continuum of water with SMD's radii (but at least 2 Å for metals), then converged the lowest candidates, followed each saddle downhill to both its ends by relaxations in short steps, and gave the vibrations, by differences of its forces. Its basis is def2-SVP on H to F, and def2-TZVP on heavier atoms without the main groups' f functions, with diffuse functions on N, chalcogens and halogens. Every structure, vibration and energy here is from DFT or beyond. ", "energies": "Final energies are single points by PySCF, in the def2-TZVPD basis with density fitting, in SMD's continuum of water at 25 °C, with SMD18's radii for Br and I and at least 2 Å for each metal. Elements past Kr have def2's scalar-relativistic core potentials, and there is no other relativity, no spin–orbit coupling and no counterpoise correction. The second continuum is C-PCM, with 1.2 times the van der Waals radii (1.32 Å for H, and at least 2.4 Å for metals) and no surface tensions. The values in a vacuum are on the same structures. There most ions with two or more negative charges don't bind their last electrons, which only the basis holds in. CCSD(T) is a composite estimate of its basis limit in a vacuum, with ωB97M-V's solvation energy added: Hartree–Fock in quadruple zeta, MP2's correlation extrapolated from triple and quadruple zeta (both by PySCF), and Psi4's DLPNO-CCSD(T) less its local MP2 in triple zeta, with its normal cut-offs, but for a tight one on pairs and looser ones on triples. The bases are jun-cc-pV(n+d)Z for H, B to F and Al to Cl, cc-pwCVnZ for the d block, and aug-cc-pwCVnZ less its highest diffuse shell for the heavier p block, with core potentials from Cu on. The d block's outer cores and the heavier p block's d shells are correlated, and other cores are frozen. On 14 small reactions of ours, the local approximation was 0.014 eV (0.6% of their mean size) from canonical CCSD(T) on average, and at most 0.04 eV (3%), and bound every complex a little too weakly.", "charges_and_bond_orders": "Charges, Wiberg's bond orders (both in intrinsic atomic orbitals) and frontier levels are ωB97M-V's in SMD. Atoms are numbered by their lines in that point's own structure, and angles are in degrees.", "free_energies": "A free energy adds to each method's energy the zero-point and thermal terms of a rigid rotor and harmonic oscillator, with Grimme's free-rotor entropy for soft modes, at 1 mol/L. Each state is the lowest arrangement that was found for it, with no symmetry number or entropy of conformers, so values are for one bond. Changes of conformer and of hydrogen bonds, the moves of protons away from an intermediate's centre or within the reactants' and products' complexes, and a metal's uptake of water are all taken to be fast.", "barriers_and_rates": "The barrier is the largest rise in free energy along the path, from the separate reactants, their complex, or any intermediate that is reached before that rise's top. B3LYP-D4, with estimated thermal terms, judges which minima off the path are so reached. But where such a minimum seemed deep enough to raise the barrier, and its way in lay within about 30 kJ/mol of that top, ωB97M-V at 25 °C settles it for all methods. Every method's barrier is along the path that is lowest by ωB97M-V, which needn't be its own lowest. Rates are Eyring's, with no tunnelling or recrossing. The continuum is that of pure water at 25 °C at every temperature, which is a rough stand-in for a hot or concentrated bath, and its own entropy is counted in the energy. Bringing molecules together costs a gas's entropy here, so a barrier from the separate reactants probably grows too fast with temperature, by roughly 15 kJ/mol in 100 K, and these rates give no reliable activation energy."}, "known_errors": "These calculations missed their check against measurements, in every method. On 31 measured rates of molecules in water, ωB97M-V's barriers are 13 kJ/mol (17%) off on average, which is over a hundredfold in rate. It orders 49 of 53 clearly different pairs of molecules' rates rightly, but its differences are about as far off as the measured ones are large. Against 19 etch rates of Si, Ge and their compounds, each taken as one site's barrier, it's 27 kJ/mol (30%) off, and orders only 16 of 21 clear pairs rightly, so it doesn't predict selectivities. Its 22 activation energies are 30 kJ/mol (51%) too low on average. No molecule tested an oxidation, fluoride's attack on Si, or any bond of Si or Ge but Si–O, and nothing tested HfO₂, ZrO₂, a low-k film or any III–V compound but AlN. For Si–O bonds, ωB97M-V's barriers are 13 kJ/mol (19%) too high on average for four methylsiloxanes with H₃O⁺ and OH⁻, but 30 (30%) too low against six etch rates of silica. In our own tests, three new searches in place of the one, with an earlier and less thorough way of following them up, moved 102 barriers by 4 kJ/mol (6%) on average, 13 of them by over 10, and by at most 26. Converging and vibrating the structures again in a triple-zeta basis on every atom moved 21 smaller cases' barriers by 1.2 kJ/mol (1.4%) on average, and by at most 4. The forces leave out the grid's response. Adding it, on a finer grid, moved 34 structures' free energies by 0.3 kJ/mol on average (0.4% of a typical barrier), and by at most 3.", "separate_reactants": {"about": "The zero of every level is the cluster alone at 1 mol/L, and the etchant together with its waters at 1 mol/L, each in the continuum. That leaves out the coming together of HSO₄⁻ and H₃O⁺ from a dilute bath, whose free energy is +21 kJ/mol by ωB97M-V at 1 mol/L, from three waters round each.", "cluster": {"centre": "Si6", "centre's_charge": 2.16, "centre's_neighbours": [{"atoms": "Si6–O5", "group": "O(Si), which leaves", "length_ang": 1.58, "bond_order": 0.79, "charge": -1.03, "hydrogen_bonds_accepted": 0}, {"atoms": "Si6–F7", "group": "F", "length_ang": 1.584, "bond_order": 0.66, "charge": -0.57, "hydrogen_bonds_accepted": 0, "angle_from_the_leaving_atom": 112}, {"atoms": "Si6–F8", "group": "F", "length_ang": 1.582, "bond_order": 0.67, "charge": -0.57, "hydrogen_bonds_accepted": 0, "angle_from_the_leaving_atom": 111}, {"atoms": "Si6–F9", "group": "F", "length_ang": 1.584, "bond_order": 0.66, "charge": -0.57, "hydrogen_bonds_accepted": 0, "angle_from_the_leaving_atom": 112}], "highest_filled_eV": -11.769, "lowest_empty_eV": 0.443, "imaginary_modes_counted_as_real_per_cm": ["36i"]}, "etchant_with_its_waters": {"molecules": "HSO₄⁻ + H₃O⁺ + 2 H₂O", "highest_filled_eV": -10.471, "imaginary_modes_counted_as_real_per_cm": ["7i"]}}, "mechanism": "associative: the centre takes a new group, and the bond breaks afterwards", "lowest_path_found": [{"point": "the reactants' complex", "molecules": "Si₂H₃O₄F₃ + HSO₄⁻ + H₃O⁺ + 2 H₂O", "free_energy_at_25_C_kJ_per_mol": {"ωB97M-V": 10.9, "PBE0-D3(BJ)": 9.1, "r²SCAN-D4": 7.0, "LC-ωPBE-D3(BJ)": 13.7, "ωB97M-V in C-PCM": 7.7}, "energy_without_thermal_terms_by_ωB97M-V_kJ_per_mol": -61.2, "centre": "Si6", "centre's_charge": 2.14, "centre's_neighbours": [{"atoms": "Si6–O5", "group": "O(Si), which leaves", "length_ang": 1.578, "bond_order": 0.79, "charge": -1.02, "hydrogen_bonds_accepted": 0}, {"atoms": "Si6–F7", "group": "F", "length_ang": 1.591, "bond_order": 0.65, "charge": -0.57, "hydrogen_bonds_accepted": 0, "angle_from_the_leaving_atom": 109}, {"atoms": "Si6–F8", "group": "F", "length_ang": 1.583, "bond_order": 0.66, "charge": -0.56, "hydrogen_bonds_accepted": 0, "angle_from_the_leaving_atom": 114}, {"atoms": "Si6–F9", "group": "F", "length_ang": 1.582, "bond_order": 0.66, "charge": -0.56, "hydrogen_bonds_accepted": 0, "angle_from_the_leaving_atom": 113}]}, {"point": "held point 1", "what": "No lower saddle was found for this part, in which Si6–O15 forms. In its place this is the structure relaxed with Si6–O15 held apart, from which DFT falls to the bonded side when it's let go.", "force_left_on_that_bond_eV_per_ang": 0.04, "free_energy_at_25_C_kJ_per_mol": {"ωB97M-V": 36.6, "PBE0-D3(BJ)": 36.3, "r²SCAN-D4": 34.8, "LC-ωPBE-D3(BJ)": 41.1, "ωB97M-V in C-PCM": 39.6}, "energy_without_thermal_terms_by_ωB97M-V_kJ_per_mol": -35.4, "centre": "Si6", "centre's_charge": 2.15, "centre's_neighbours": [{"atoms": "Si6–O5", "group": "O(Si), which leaves", "length_ang": 1.578, "bond_order": 0.78, "charge": -1.02, "hydrogen_bonds_accepted": 0}, {"atoms": "Si6–F7", "group": "F", "length_ang": 1.586, "bond_order": 0.66, "charge": -0.57, "hydrogen_bonds_accepted": 0, "angle_from_the_leaving_atom": 110}, {"atoms": "Si6–F8", "group": "F", "length_ang": 1.582, "bond_order": 0.67, "charge": -0.56, "hydrogen_bonds_accepted": 0, "angle_from_the_leaving_atom": 113}, {"atoms": "Si6–F9", "group": "F", "length_ang": 1.582, "bond_order": 0.66, "charge": -0.56, "hydrogen_bonds_accepted": 0, "angle_from_the_leaving_atom": 112}, {"atoms": "Si6–O15", "group": "OH₂", "length_ang": 3.369, "bond_order": 0, "charge": -0.81, "hydrogen_bonds_accepted": 0, "angle_from_the_leaving_atom": 76}]}, {"point": "intermediate 1", "what": "an adduct", "molecules": "Si₂H₅O₅F₃ + HSO₄⁻ + H₃O⁺ + H₂O", "free_energy_at_25_C_kJ_per_mol": {"ωB97M-V": 22.7, "PBE0-D3(BJ)": 20.9, "r²SCAN-D4": 21.2, "LC-ωPBE-D3(BJ)": 21.0, "ωB97M-V in C-PCM": 22.1}, "energy_without_thermal_terms_by_ωB97M-V_kJ_per_mol": -50.0, "centre": "Si6", "centre's_charge": 2.06, "centre's_neighbours": [{"atoms": "Si6–O5", "group": "O(Si), which leaves", "length_ang": 1.631, "bond_order": 0.68, "charge": -1.02, "hydrogen_bonds_accepted": 0}, {"atoms": "Si6–F7", "group": "F", "length_ang": 1.621, "bond_order": 0.61, "charge": -0.59, "hydrogen_bonds_accepted": 0, "angle_from_the_leaving_atom": 118}, {"atoms": "Si6–F8", "group": "F", "length_ang": 1.622, "bond_order": 0.61, "charge": -0.59, "hydrogen_bonds_accepted": 0, "angle_from_the_leaving_atom": 118}, {"atoms": "Si6–F9", "group": "F", "length_ang": 1.661, "bond_order": 0.56, "charge": -0.62, "hydrogen_bonds_accepted": 0, "angle_from_the_leaving_atom": 96}, {"atoms": "Si6–O16", "group": "OH₂", "length_ang": 1.865, "bond_order": 0.42, "charge": -0.71, "hydrogen_bonds_accepted": 0, "angle_from_the_leaving_atom": 90}]}, {"point": "saddle 1", "what": "Between the two ends of its descents, Si6–O14 forms.", "unstable_mode_per_cm": "40i", "that_mode_mostly_changes": ["Si6–O14"], "free_energy_at_25_C_kJ_per_mol": {"ωB97M-V": 53.2, "PBE0-D3(BJ)": 59.7, "r²SCAN-D4": 53.6, "LC-ωPBE-D3(BJ)": 55.9, "ωB97M-V in C-PCM": 60.0}, "energy_without_thermal_terms_by_ωB97M-V_kJ_per_mol": -29.3, "centre": "Si6", "centre's_charge": 2.02, "centre's_neighbours": [{"atoms": "Si6–O5", "group": "O(Si), which leaves", "length_ang": 1.664, "bond_order": 0.64, "charge": -1.02, "hydrogen_bonds_accepted": 0}, {"atoms": "Si6–F7", "group": "F", "length_ang": 1.64, "bond_order": 0.58, "charge": -0.6, "hydrogen_bonds_accepted": 0, "angle_from_the_leaving_atom": 154}, {"atoms": "Si6–F8", "group": "F", "length_ang": 1.649, "bond_order": 0.57, "charge": -0.62, "hydrogen_bonds_accepted": 0, "angle_from_the_leaving_atom": 92}, {"atoms": "Si6–F9", "group": "F", "length_ang": 1.623, "bond_order": 0.59, "charge": -0.6, "hydrogen_bonds_accepted": 0, "angle_from_the_leaving_atom": 103}, {"atoms": "Si6–O14", "group": "O(S)", "length_ang": 2.617, "bond_order": 0.11, "charge": -0.99, "hydrogen_bonds_accepted": 0, "angle_from_the_leaving_atom": 81}, {"atoms": "Si6–O17", "group": "OH₂", "length_ang": 1.874, "bond_order": 0.42, "charge": -0.68, "hydrogen_bonds_accepted": 0, "angle_from_the_leaving_atom": 88}]}, {"point": "intermediate 2", "what": "an adduct", "molecules": "Si₂H₆SO₉F₃⁻ + H₃O⁺ + H₂O", "free_energy_at_25_C_kJ_per_mol": {"ωB97M-V": 38.9, "PBE0-D3(BJ)": 50.5, "r²SCAN-D4": 43.0, "LC-ωPBE-D3(BJ)": 41.2, "ωB97M-V in C-PCM": 41.8}, "energy_without_thermal_terms_by_ωB97M-V_kJ_per_mol": -45.4, "centre": "Si6", "centre's_charge": 1.96, "centre's_neighbours": [{"atoms": "Si6–O5", "group": "O(Si), which leaves", "length_ang": 1.717, "bond_order": 0.57, "charge": -1.03, "hydrogen_bonds_accepted": 0}, {"atoms": "Si6–F7", "group": "F", "length_ang": 1.672, "bond_order": 0.53, "charge": -0.63, "hydrogen_bonds_accepted": 0, "angle_from_the_leaving_atom": 170}, {"atoms": "Si6–F8", "group": "F", "length_ang": 1.661, "bond_order": 0.55, "charge": -0.63, "hydrogen_bonds_accepted": 0, "angle_from_the_leaving_atom": 94}, {"atoms": "Si6–F9", "group": "F", "length_ang": 1.663, "bond_order": 0.54, "charge": -0.63, "hydrogen_bonds_accepted": 0, "angle_from_the_leaving_atom": 93}, {"atoms": "Si6–O14", "group": "O(S)", "length_ang": 1.907, "bond_order": 0.39, "charge": -0.93, "hydrogen_bonds_accepted": 0, "angle_from_the_leaving_atom": 88}, {"atoms": "Si6–O17", "group": "OH₂", "length_ang": 1.923, "bond_order": 0.38, "charge": -0.68, "hydrogen_bonds_accepted": 0, "angle_from_the_leaving_atom": 88}]}, {"point": "saddle 2", "what": "Between the two ends of its descents, H24 moves from O16 to O5.", "unstable_mode_per_cm": "259i", "that_mode_mostly_changes": ["O16–H24", "O5–H24"], "free_energy_at_25_C_kJ_per_mol": {"ωB97M-V": 45.8, "PBE0-D3(BJ)": 50.1, "r²SCAN-D4": 40.8, "LC-ωPBE-D3(BJ)": 42.0, "ωB97M-V in C-PCM": 51.5}, "energy_without_thermal_terms_by_ωB97M-V_kJ_per_mol": -28.6, "note": "By ωB97M-V, with the thermal terms, it lies under a neighbouring minimum, and so is no barrier from that side.", "centre": "Si6", "centre's_charge": 1.96, "centre's_neighbours": [{"atoms": "Si6–O5", "group": "OH(Si), which leaves", "length_ang": 1.877, "bond_order": 0.41, "charge": -0.89, "hydrogen_bonds_accepted": 0}, {"atoms": "Si6–F7", "group": "F", "length_ang": 1.658, "bond_order": 0.55, "charge": -0.63, "hydrogen_bonds_accepted": 0, "angle_from_the_leaving_atom": 177}, {"atoms": "Si6–F8", "group": "F", "length_ang": 1.657, "bond_order": 0.55, "charge": -0.62, "hydrogen_bonds_accepted": 0, "angle_from_the_leaving_atom": 89}, {"atoms": "Si6–F9", "group": "F", "length_ang": 1.67, "bond_order": 0.53, "charge": -0.62, "hydrogen_bonds_accepted": 0, "angle_from_the_leaving_atom": 88}, {"atoms": "Si6–O13", "group": "O(S)", "length_ang": 1.798, "bond_order": 0.5, "charge": -0.95, "hydrogen_bonds_accepted": 0, "angle_from_the_leaving_atom": 88}, {"atoms": "Si6–O15", "group": "OH₂", "length_ang": 1.867, "bond_order": 0.42, "charge": -0.7, "hydrogen_bonds_accepted": 0, "angle_from_the_leaving_atom": 88}], "other_changing_bonds": [{"atoms": "O5–H24", "length_ang": 1.145, "bond_order": 0.47}, {"atoms": "O16–H24", "length_ang": 1.281, "bond_order": 0.35}]}, {"point": "intermediate 3", "what": "an adduct", "molecules": "Si₂H₆SO₉F₃⁻ + H₃O⁺ + H₂O", "free_energy_at_25_C_kJ_per_mol": {"ωB97M-V": 47.6, "PBE0-D3(BJ)": 57.5, "r²SCAN-D4": 50.5, "LC-ωPBE-D3(BJ)": 48.3, "ωB97M-V in C-PCM": 52.2}, "energy_without_thermal_terms_by_ωB97M-V_kJ_per_mol": -36.9, "centre": "Si6", "centre's_charge": 1.97, "centre's_neighbours": [{"atoms": "Si6–O5", "group": "OH(Si), which leaves", "length_ang": 1.968, "bond_order": 0.34, "charge": -0.82, "hydrogen_bonds_accepted": 0}, {"atoms": "Si6–F7", "group": "F", "length_ang": 1.664, "bond_order": 0.54, "charge": -0.62, "hydrogen_bonds_accepted": 0, "angle_from_the_leaving_atom": 84}, {"atoms": "Si6–F8", "group": "F", "length_ang": 1.652, "bond_order": 0.56, "charge": -0.62, "hydrogen_bonds_accepted": 0, "angle_from_the_leaving_atom": 88}, {"atoms": "Si6–F9", "group": "F", "length_ang": 1.65, "bond_order": 0.57, "charge": -0.62, "hydrogen_bonds_accepted": 0, "angle_from_the_leaving_atom": 176}, {"atoms": "Si6–O13", "group": "O(S)", "length_ang": 1.749, "bond_order": 0.53, "charge": -0.96, "hydrogen_bonds_accepted": 0, "angle_from_the_leaving_atom": 85}, {"atoms": "Si6–O15", "group": "OH₂", "length_ang": 1.861, "bond_order": 0.42, "charge": -0.68, "hydrogen_bonds_accepted": 0, "angle_from_the_leaving_atom": 85}]}, {"point": "saddle 3", "what": "Between the two ends of its descents, Si6–O5 breaks.", "unstable_mode_per_cm": "39i", "that_mode_mostly_changes": ["O5–Si6"], "free_energy_at_25_C_kJ_per_mol": {"ωB97M-V": 58.3, "PBE0-D3(BJ)": 64.1, "r²SCAN-D4": 57.9, "LC-ωPBE-D3(BJ)": 60.6, "ωB97M-V in C-PCM": 62.3}, "energy_without_thermal_terms_by_ωB97M-V_kJ_per_mol": -19.8, "centre": "Si6", "centre's_charge": 2.04, "centre's_neighbours": [{"atoms": "Si6–O5", "group": "OH(Si), which leaves", "length_ang": 3.094, "bond_order": 0.03, "charge": -0.9, "hydrogen_bonds_accepted": 0}, {"atoms": "Si6–F7", "group": "F", "length_ang": 1.626, "bond_order": 0.6, "charge": -0.59, "hydrogen_bonds_accepted": 0, "angle_from_the_leaving_atom": 65}, {"atoms": "Si6–F8", "group": "F", "length_ang": 1.644, "bond_order": 0.58, "charge": -0.61, "hydrogen_bonds_accepted": 0, "angle_from_the_leaving_atom": 87}, {"atoms": "Si6–F9", "group": "F", "length_ang": 1.614, "bond_order": 0.61, "charge": -0.59, "hydrogen_bonds_accepted": 0, "angle_from_the_leaving_atom": 173}, {"atoms": "Si6–O13", "group": "O(S)", "length_ang": 1.682, "bond_order": 0.63, "charge": -0.95, "hydrogen_bonds_accepted": 0, "angle_from_the_leaving_atom": 75}, {"atoms": "Si6–O15", "group": "OH₂", "length_ang": 1.852, "bond_order": 0.43, "charge": -0.69, "hydrogen_bonds_accepted": 0, "angle_from_the_leaving_atom": 82}]}, {"point": "the products' complex", "molecules": "SiH₂SO₅F₃⁻ + SiH₄O₄ + H₃O⁺ + H₂O", "free_energy_at_25_C_kJ_per_mol": {"ωB97M-V": 35.3, "PBE0-D3(BJ)": 37.7, "r²SCAN-D4": 33.8, "LC-ωPBE-D3(BJ)": 38.3, "ωB97M-V in C-PCM": 33.5}, "energy_without_thermal_terms_by_ωB97M-V_kJ_per_mol": -38.1, "centre": "Si6", "centre's_charge": 2.03, "centre's_neighbours": [{"atoms": "Si6–O5", "group": "OH(Si), which leaves", "length_ang": 4.145, "bond_order": 0, "charge": -0.91, "hydrogen_bonds_accepted": 0}, {"atoms": "Si6–F7", "group": "F", "length_ang": 1.666, "bond_order": 0.56, "charge": -0.63, "hydrogen_bonds_accepted": 0}, {"atoms": "Si6–F8", "group": "F", "length_ang": 1.616, "bond_order": 0.62, "charge": -0.59, "hydrogen_bonds_accepted": 0}, {"atoms": "Si6–F9", "group": "F", "length_ang": 1.633, "bond_order": 0.59, "charge": -0.57, "hydrogen_bonds_accepted": 1}, {"atoms": "Si6–O14", "group": "O(S)", "length_ang": 1.833, "bond_order": 0.46, "charge": -0.94, "hydrogen_bonds_accepted": 0}, {"atoms": "Si6–O17", "group": "OH", "length_ang": 1.661, "bond_order": 0.69, "charge": -0.86, "hydrogen_bonds_accepted": 1}], "imaginary_modes_counted_as_real_per_cm": ["5i"]}], "barrier": {"at_25_C_kJ_per_mol": {"ωB97M-V": 58.3, "PBE0-D3(BJ)": 64.1, "r²SCAN-D4": 57.9, "LC-ωPBE-D3(BJ)": 60.6, "ωB97M-V in C-PCM": 62.3}, "range_over_the_methods_kJ_per_mol": 6.2, "that_range_as_percent_of_ωB97M-V's_barrier": 11, "by_ωB97M-V_it_runs": "from the separate reactants to saddle 3", "its_parts_by_ωB97M-V_kJ_per_mol": {"energy_in_a_vacuum": 16.4, "the_continuum": -36.3, "zero_point_energy": 13.8, "thermal_enthalpy": -3.8, "minus_T_times_entropy": 68.1}, "the_same_rise_by_the_structures'_B3LYP-D4_kJ_per_mol": 49.2}, "rates": [{"celsius": 25, "barrier_by_ωB97M-V_kJ_per_mol": 58.3, "log10_of_the_rate_per_second_with_1_mol_per_L_of_etchant_with_its_parts_together": {"ωB97M-V": 2.6, "PBE0-D3(BJ)": 1.6, "r²SCAN-D4": 2.6, "LC-ωPBE-D3(BJ)": 2.2, "ωB97M-V in C-PCM": 1.9}}, {"celsius": 80, "barrier_by_ωB97M-V_kJ_per_mol": 70.8, "log10_of_the_rate_per_second_with_1_mol_per_L_of_etchant_with_its_parts_together": {"ωB97M-V": 2.4, "PBE0-D3(BJ)": 1.5, "r²SCAN-D4": 2.5, "LC-ωPBE-D3(BJ)": 2.1, "ωB97M-V in C-PCM": 1.8}}, {"celsius": 160, "barrier_by_ωB97M-V_kJ_per_mol": 88.8, "log10_of_the_rate_per_second_with_1_mol_per_L_of_etchant_with_its_parts_together": {"ωB97M-V": 2.2, "PBE0-D3(BJ)": 1.5, "r²SCAN-D4": 2.3, "LC-ωPBE-D3(BJ)": 2.0, "ωB97M-V in C-PCM": 1.8}}], "another_path": {"mechanism": "associative: the centre takes a new group, and the bond breaks afterwards", "points": ["the reactants' complex", {"point": "saddle 4", "what": "Between the two ends of its descents, Si6–O13 forms.", "unstable_mode_per_cm": "150i", "that_mode_mostly_changes": ["Si6–O13"], "free_energy_at_25_C_kJ_per_mol": {"ωB97M-V": 26.9, "PBE0-D3(BJ)": 30.8, "r²SCAN-D4": 27.6, "LC-ωPBE-D3(BJ)": 30.8, "ωB97M-V in C-PCM": 23.6}, "energy_without_thermal_terms_by_ωB97M-V_kJ_per_mol": -41.4, "centre": "Si6", "centre's_charge": 2.07, "centre's_neighbours": [{"atoms": "Si6–O5", "group": "O(Si), which leaves", "length_ang": 1.602, "bond_order": 0.74, "charge": -1.02, "hydrogen_bonds_accepted": 0}, {"atoms": "Si6–F7", "group": "F", "length_ang": 1.596, "bond_order": 0.65, "charge": -0.57, "hydrogen_bonds_accepted": 0, "angle_from_the_leaving_atom": 120}, {"atoms": "Si6–F8", "group": "F", "length_ang": 1.603, "bond_order": 0.63, "charge": -0.57, "hydrogen_bonds_accepted": 1, "angle_from_the_leaving_atom": 120}, {"atoms": "Si6–F9", "group": "F", "length_ang": 1.625, "bond_order": 0.6, "charge": -0.6, "hydrogen_bonds_accepted": 0, "angle_from_the_leaving_atom": 100}, {"atoms": "Si6–O13", "group": "O(S)", "length_ang": 2.206, "bond_order": 0.25, "charge": -0.96, "hydrogen_bonds_accepted": 0, "angle_from_the_leaving_atom": 82}]}, {"point": "intermediate 4", "what": "an adduct", "molecules": "Si₂H₄SO₈F₃⁻ + H₃O⁺ + 2 H₂O", "free_energy_at_25_C_kJ_per_mol": {"ωB97M-V": 19.5, "PBE0-D3(BJ)": 19.9, "r²SCAN-D4": 17.1, "LC-ωPBE-D3(BJ)": 20.1, "ωB97M-V in C-PCM": 13.2}, "energy_without_thermal_terms_by_ωB97M-V_kJ_per_mol": -50.9, "centre": "Si6", "centre's_charge": 2.04, "centre's_neighbours": [{"atoms": "Si6–O5", "group": "O(Si), which leaves", "length_ang": 1.632, "bond_order": 0.68, "charge": -1.02, "hydrogen_bonds_accepted": 0}, {"atoms": "Si6–F7", "group": "F", "length_ang": 1.62, "bond_order": 0.61, "charge": -0.59, "hydrogen_bonds_accepted": 0, "angle_from_the_leaving_atom": 121}, {"atoms": "Si6–F8", "group": "F", "length_ang": 1.618, "bond_order": 0.61, "charge": -0.59, "hydrogen_bonds_accepted": 0, "angle_from_the_leaving_atom": 120}, {"atoms": "Si6–F9", "group": "F", "length_ang": 1.66, "bond_order": 0.56, "charge": -0.63, "hydrogen_bonds_accepted": 0, "angle_from_the_leaving_atom": 94}, {"atoms": "Si6–O13", "group": "O(S)", "length_ang": 1.892, "bond_order": 0.41, "charge": -0.94, "hydrogen_bonds_accepted": 0, "angle_from_the_leaving_atom": 87}]}, {"point": "saddle 5", "what": "Between the two ends of its descents, H28 moves from O17 to O5.", "unstable_mode_per_cm": "486i", "that_mode_mostly_changes": ["O5–H28", "O17–H28"], "free_energy_at_25_C_kJ_per_mol": {"ωB97M-V": 60.0, "PBE0-D3(BJ)": 60.5, "r²SCAN-D4": 53.4, "LC-ωPBE-D3(BJ)": 58.7, "ωB97M-V in C-PCM": 71.8}, "energy_without_thermal_terms_by_ωB97M-V_kJ_per_mol": -9.7, "centre": "Si6", "centre's_charge": 2.03, "centre's_neighbours": [{"atoms": "Si6–O5", "group": "O(Si), which leaves", "length_ang": 1.805, "bond_order": 0.48, "charge": -0.93, "hydrogen_bonds_accepted": 1}, {"atoms": "Si6–F7", "group": "F", "length_ang": 1.632, "bond_order": 0.6, "charge": -0.58, "hydrogen_bonds_accepted": 0, "angle_from_the_leaving_atom": 88}, {"atoms": "Si6–F8", "group": "F", "length_ang": 1.625, "bond_order": 0.61, "charge": -0.59, "hydrogen_bonds_accepted": 0, "angle_from_the_leaving_atom": 87}, {"atoms": "Si6–F9", "group": "F", "length_ang": 1.663, "bond_order": 0.56, "charge": -0.62, "hydrogen_bonds_accepted": 0, "angle_from_the_leaving_atom": 175}, {"atoms": "Si6–O14", "group": "O(S)", "length_ang": 1.682, "bond_order": 0.63, "charge": -0.95, "hydrogen_bonds_accepted": 0, "angle_from_the_leaving_atom": 94}], "other_changing_bonds": [{"atoms": "O5–H28", "length_ang": 1.215, "bond_order": 0.4}, {"atoms": "O17–H28", "length_ang": 1.204, "bond_order": 0.42}]}, {"point": "intermediate 5", "what": "an adduct", "molecules": "Si₂H₄SO₈F₃⁻ + H₃O⁺ + 2 H₂O", "free_energy_at_25_C_kJ_per_mol": {"ωB97M-V": 51.8, "PBE0-D3(BJ)": 55.1, "r²SCAN-D4": 50.8, "LC-ωPBE-D3(BJ)": 53.7, "ωB97M-V in C-PCM": 54.6}, "energy_without_thermal_terms_by_ωB97M-V_kJ_per_mol": -28.4, "centre": "Si6", "centre's_charge": 2.05, "centre's_neighbours": [{"atoms": "Si6–O5", "group": "OH(Si), which leaves", "length_ang": 1.899, "bond_order": 0.4, "charge": -0.84, "hydrogen_bonds_accepted": 0}, {"atoms": "Si6–F7", "group": "F", "length_ang": 1.618, "bond_order": 0.61, "charge": -0.58, "hydrogen_bonds_accepted": 0, "angle_from_the_leaving_atom": 85}, {"atoms": "Si6–F8", "group": "F", "length_ang": 1.613, "bond_order": 0.62, "charge": -0.58, "hydrogen_bonds_accepted": 0, "angle_from_the_leaving_atom": 85}, {"atoms": "Si6–F9", "group": "F", "length_ang": 1.648, "bond_order": 0.58, "charge": -0.61, "hydrogen_bonds_accepted": 0, "angle_from_the_leaving_atom": 174}, {"atoms": "Si6–O14", "group": "O(S)", "length_ang": 1.661, "bond_order": 0.66, "charge": -0.95, "hydrogen_bonds_accepted": 0, "angle_from_the_leaving_atom": 92}]}, {"point": "held point 2", "what": "No lower saddle was found for this part, in which Si6–O5 breaks. In its place this is the structure relaxed with O5–Si6 held apart, from which DFT falls to the bonded side when it's let go.", "force_left_on_that_bond_eV_per_ang": 0.08, "free_energy_at_25_C_kJ_per_mol": {"ωB97M-V": 54.4, "PBE0-D3(BJ)": 54.9, "r²SCAN-D4": 51.4, "LC-ωPBE-D3(BJ)": 60.0, "ωB97M-V in C-PCM": 53.9}, "energy_without_thermal_terms_by_ωB97M-V_kJ_per_mol": -14.7, "centre": "Si6", "centre's_charge": 2.14, "centre's_neighbours": [{"atoms": "Si6–O5", "group": "OH(Si), which leaves", "length_ang": 3.367, "bond_order": 0, "charge": -0.93, "hydrogen_bonds_accepted": 0}, {"atoms": "Si6–F7", "group": "F", "length_ang": 1.576, "bond_order": 0.67, "charge": -0.56, "hydrogen_bonds_accepted": 0, "angle_from_the_leaving_atom": 76}, {"atoms": "Si6–F8", "group": "F", "length_ang": 1.576, "bond_order": 0.67, "charge": -0.56, "hydrogen_bonds_accepted": 0, "angle_from_the_leaving_atom": 66}, {"atoms": "Si6–F9", "group": "F", "length_ang": 1.582, "bond_order": 0.67, "charge": -0.56, "hydrogen_bonds_accepted": 0, "angle_from_the_leaving_atom": 173}, {"atoms": "Si6–O14", "group": "O(S)", "length_ang": 1.612, "bond_order": 0.74, "charge": -0.96, "hydrogen_bonds_accepted": 0, "angle_from_the_leaving_atom": 72}]}, "the products' complex"], "barrier_at_25_C_kJ_per_mol": {"ωB97M-V": 60.0, "PBE0-D3(BJ)": 60.5, "r²SCAN-D4": 53.4, "LC-ωPBE-D3(BJ)": 60.0, "ωB97M-V in C-PCM": 71.8}}, "ways_into_side_wells": [{"from": "intermediate 5", "to": "intermediate 3", "point": "saddle 6", "what": "Between the two ends of its descents, Si6–O17 forms.", "unstable_mode_per_cm": "66i", "that_mode_mostly_changes": ["Si6–O17"], "free_energy_at_25_C_kJ_per_mol": {"ωB97M-V": 76.4, "PBE0-D3(BJ)": 85.3, "r²SCAN-D4": 76.6, "LC-ωPBE-D3(BJ)": 82.5, "ωB97M-V in C-PCM": 73.6}, "energy_without_thermal_terms_by_ωB97M-V_kJ_per_mol": -7.6, "centre": "Si6", "centre's_charge": 2.03, "centre's_neighbours": [{"atoms": "Si6–O5", "group": "OH(Si), which leaves", "length_ang": 1.897, "bond_order": 0.39, "charge": -0.81, "hydrogen_bonds_accepted": 0}, {"atoms": "Si6–F7", "group": "F", "length_ang": 1.635, "bond_order": 0.59, "charge": -0.6, "hydrogen_bonds_accepted": 0, "angle_from_the_leaving_atom": 167}, {"atoms": "Si6–F8", "group": "F", "length_ang": 1.623, "bond_order": 0.61, "charge": -0.59, "hydrogen_bonds_accepted": 0, "angle_from_the_leaving_atom": 84}, {"atoms": "Si6–F9", "group": "F", "length_ang": 1.609, "bond_order": 0.62, "charge": -0.59, "hydrogen_bonds_accepted": 0, "angle_from_the_leaving_atom": 93}, {"atoms": "Si6–O14", "group": "O(S)", "length_ang": 1.686, "bond_order": 0.6, "charge": -0.95, "hydrogen_bonds_accepted": 0, "angle_from_the_leaving_atom": 81}, {"atoms": "Si6–O17", "group": "OH₂", "length_ang": 2.815, "bond_order": 0.07, "charge": -0.69, "hydrogen_bonds_accepted": 1, "angle_from_the_leaving_atom": 80}]}], "net_reaction": {"about": "That bond's reaction with the neutral reagent, between separate molecules in the continuum with no explicit water, each at 1 mol/L but for water, which is pure. Against eight measured equilibria, ωB97M-V's net reactions are 28 kJ/mol (109%) too favourable for the four in which HF replaces a borate's OH, and 6 (47%) off on average for the rest.", "smiles": "O=S(=O)(O)O + O[Si](O)(O)O[Si](F)(F)F >> O=S(=O)(O)O[Si](F)(F)F + O[Si](O)(O)O", "free_energy_at_25_C_kJ_per_mol": {"ωB97M-V": 48.9, "PBE0-D3(BJ)": 49.6, "r²SCAN-D4": 48.2, "LC-ωPBE-D3(BJ)": 50.3, "CCSD(T)": 49.7, "ωB97M-V in C-PCM": 48.7}, "energy_without_thermal_terms_by_ωB97M-V_kJ_per_mol": 50.0}, "other_saddles_or_held_points": {"about": "These are the structures' own B3LYP-D4 energies, with no thermal terms, above the reactants' complex. None is on the paths above.", "list": [{"between": ["the products' complex", "an adduct"], "is_a_saddle": true, "energy_kJ_per_mol": 59.3, "changing_bonds_ang": ["O–Si 2.38"]}, {"between": ["the products' complex", "intermediate 4"], "is_a_saddle": true, "energy_kJ_per_mol": 60.7, "changing_bonds_ang": ["O–Si 2.32", "O–H 1.56"]}]}, "starts_in_the_search": 10071, "series": ["Si–OSi(OH)₃, with OH or F on the centre, in which what changes is the number of F groups on the centre", "SiF–OSi(OH)₃, with F or OSi(OH)₃ on the centre, in which what changes is the number of OSi(OH)₃ groups on the centre", "SiF₃ bound to another Si through O, in which what changes is the group that leaves", "SiF₃ bound to a glass's dopant through O, in which what changes is the group that leaves", "MF₃–OM(OH)₃, in which what changes is the element M", "MF₃–OSi(OH)₃, in which what changes is the element M", "SiF₃–OSi(OH)₃ with each etchant"], "structures_ang": {"the separate cluster": ["O -0.281 1.280 1.276", "Si -0.908 -0.029 0.536", "O -2.305 0.234 -0.246", "O -1.263 -1.268 1.523", "O 0.275 -0.456 -0.522", "Si 1.671 -0.263 -1.237", "F 1.926 1.240 -1.670", "F 1.758 -1.148 -2.545", "F 2.882 -0.685 -0.307", "H -0.795 1.749 1.951", "H -2.367 0.950 -0.896", "H -0.592 -1.604 2.136"], "the reactants' complex": ["O -3.336 1.120 0.566", "Si -1.906 0.495 0.113", "O -0.621 1.242 0.799", "O -2.015 -1.076 0.476", "O -1.672 0.746 -1.491", "Si -1.341 0.405 -2.996", "F -2.620 0.693 -3.897", "F -0.993 -1.119 -3.251", "F -0.197 1.311 -3.607", "O 2.911 0.231 0.080", "S 2.204 0.668 -1.140", "O 3.101 1.126 -2.178", "O 1.223 -0.329 -1.575", "O 1.383 1.967 -0.739", "O 0.319 -2.349 0.008", "O 0.234 0.343 3.192", "O 1.775 -1.281 1.842", "H -3.491 2.073 0.487", "H 0.630 1.730 -0.113", "H -1.222 -1.648 0.321", "H 0.708 0.967 3.769", "H 1.166 -1.835 1.240", "H 0.692 -1.772 -0.702", "H 0.414 -3.268 -0.287", "H -0.441 -0.074 3.754", "H -0.349 0.989 1.720", "H 2.260 -0.662 1.192", "H 1.186 -0.692 2.421"], "held point 1": ["O -1.803 -0.208 0.873", "Si -0.815 -1.530 0.927", "O 0.695 -0.988 1.120", "O -1.254 -2.570 2.086", "O -0.958 -2.357 -0.470", "Si -0.927 -2.802 -1.984", "F -0.671 -4.363 -2.088", "F 0.225 -2.106 -2.815", "F -2.302 -2.529 -2.718", "O 0.737 2.030 -1.273", "S 2.092 1.439 -1.225", "O 2.915 1.806 -2.350", "O 2.032 0.000 -0.959", "O 2.814 2.105 0.028", "O -1.548 0.506 -2.132", "O -0.743 2.190 0.891", "O 1.357 1.502 2.231", "H -2.763 -0.303 0.986", "H 1.205 -0.649 0.335", "H -1.299 -2.286 3.012", "H -1.964 0.388 -1.263", "H -0.728 0.994 -1.927", "H -1.255 1.319 0.894", "H -0.230 2.198 0.017", "H -0.016 2.065 1.590", "H 2.341 1.894 0.886", "H 1.208 0.532 2.201", "H 1.657 1.724 3.127"], "intermediate 1": ["O 0.893 0.181 2.413", "Si 1.317 -0.963 1.309", "O 1.908 -2.307 1.999", "O 2.367 -0.331 0.204", "O -0.016 -1.273 0.488", "Si -1.353 -2.081 0.016", "F -2.750 -1.759 0.771", "F -1.273 -2.967 -1.341", "F -1.095 -3.421 0.964", "O -2.208 1.550 0.193", "S -1.365 2.574 0.816", "O -0.090 2.748 0.104", "O -2.063 3.814 1.065", "O -0.995 2.049 2.268", "O -0.099 -0.168 -3.087", "O -1.818 -0.672 -1.114", "O 1.322 1.341 -1.513", "H 1.536 0.498 3.068", "H 2.741 -2.300 2.495", "H 3.302 -0.194 0.424", "H -0.471 0.252 -3.881", "H 1.804 0.702 -0.898", "H -1.936 0.208 -0.646", "H 0.391 -0.947 -3.404", "H -1.205 -0.512 -1.886", "H -0.308 1.318 2.260", "H 0.688 1.876 -0.922", "H 0.776 0.784 -2.163"], "saddle 1": ["O -1.164 1.745 3.101", "Si -0.697 1.276 1.620", "O -0.684 2.513 0.543", "O 0.816 0.627 1.817", "O -1.590 0.137 0.944", "Si -1.824 -1.384 0.314", "F -1.558 -2.591 -0.765", "F -3.166 -0.907 -0.516", "F -2.539 -2.183 1.532", "O 1.166 1.364 -2.184", "S -0.203 0.877 -2.475", "O -1.184 2.044 -2.019", "O -0.469 0.739 -3.889", "O -0.510 -0.298 -1.671", "O 2.405 0.169 -0.311", "O 1.884 -2.359 -0.779", "O -0.095 -1.830 0.884", "H -1.955 2.292 3.223", "H -0.202 3.334 0.733", "H 1.342 0.837 2.607", "H 1.922 0.673 -1.073", "H -1.029 2.275 -1.057", "H 2.295 -0.820 -0.501", "H 1.891 0.359 0.526", "H 1.666 -2.524 -1.712", "H 2.533 -3.038 -0.530", "H 0.381 -1.164 1.428", "H 0.570 -2.163 0.211"], "intermediate 2": ["O -1.043 1.812 3.158", "Si -0.688 1.280 1.664", "O -0.722 2.511 0.562", "O 0.852 0.663 1.780", "O -1.636 0.129 1.109", "Si -1.706 -1.165 -0.019", "F -1.498 -2.425 -1.099", "F -2.964 -0.511 -0.884", "F -2.658 -2.090 0.983", "O 0.998 1.166 -2.347", "S -0.382 0.695 -2.253", "O -1.296 1.919 -1.903", "O -0.935 0.131 -3.450", "O -0.429 -0.213 -1.066", "O 2.425 0.201 -0.315", "O 2.006 -2.316 -0.759", "O -0.131 -1.883 0.819", "H -1.864 2.299 3.325", "H -0.229 3.331 0.730", "H 1.388 0.861 2.566", "H 1.961 0.643 -1.091", "H -1.089 2.262 -0.972", "H 2.350 -0.804 -0.483", "H 1.874 0.398 0.507", "H 1.838 -2.486 -1.702", "H 2.676 -2.964 -0.486", "H 0.317 -1.264 1.430", "H 0.584 -2.183 0.196"], "saddle 2": ["O -0.556 0.553 2.378", "Si -1.230 -0.609 1.437", "O -1.488 -1.897 2.381", "O -2.565 -0.090 0.654", "O -0.105 -0.798 0.248", "Si -0.276 -1.447 -1.505", "F -0.443 -1.930 -3.082", "F 0.896 -2.568 -1.163", "F -1.527 -2.407 -0.957", "O -0.032 1.923 -2.069", "S 1.270 1.241 -1.996", "O 2.142 1.507 -3.118", "O 1.000 -0.274 -1.983", "O 1.945 1.564 -0.705", "O -1.565 -0.128 -1.800", "O 2.211 -0.577 0.926", "O 0.775 2.530 1.312", "H -0.876 0.719 3.280", "H -1.942 -2.680 2.034", "H -3.461 -0.249 0.990", "H -1.168 0.781 -1.957", "H -2.200 -0.037 -1.045", "H 2.755 -1.335 0.650", "H 0.990 -0.742 0.579", "H 2.477 0.184 0.359", "H 1.471 2.838 1.922", "H 1.235 2.148 0.459", "H 0.266 1.780 1.770"], "intermediate 3": ["O -0.151 -0.047 3.816", "Si -0.336 -0.386 2.243", "O 1.128 -0.857 1.678", "O -1.430 -1.522 1.976", "O -0.774 1.065 1.488", "Si -1.002 1.606 -0.390", "F -0.938 3.145 0.240", "F -2.635 1.473 -0.175", "F -1.090 2.098 -1.963", "O -2.280 -0.651 -2.592", "S -1.647 -1.193 -1.410", "O -2.604 -1.635 -0.387", "O -0.760 -0.091 -0.733", "O -0.664 -2.251 -1.715", "O 0.857 1.681 -0.426", "O 2.327 0.163 -1.996", "O 1.647 -1.970 -0.661", "H -0.913 0.165 4.377", "H 1.907 -0.313 1.880", "H -1.927 -1.602 1.115", "H 1.239 2.575 -0.419", "H 1.385 1.112 -1.065", "H 3.264 0.422 -2.016", "H -0.859 1.842 2.070", "H 2.041 0.124 -2.925", "H 0.725 -2.153 -1.073", "H 2.016 -1.193 -1.197", "H 1.474 -1.606 0.261"], "saddle 3": ["O -0.021 -0.555 4.089", "Si -0.321 -0.516 2.486", "O 1.159 -0.755 1.784", "O -1.278 -1.732 2.021", "O -1.025 0.878 2.005", "Si -1.040 1.772 -0.957", "F -1.034 2.986 0.123", "F -2.681 1.675 -0.902", "F -0.922 2.394 -2.441", "O -2.405 -0.795 -2.643", "S -1.745 -1.124 -1.400", "O -2.650 -1.333 -0.274", "O -0.811 0.106 -0.996", "O -0.763 -2.210 -1.528", "O 0.793 1.784 -0.699", "O 2.348 0.144 -2.010", "O 1.592 -1.870 -0.517", "H -0.732 -0.327 4.708", "H 1.911 -0.200 2.047", "H -1.842 -1.625 1.215", "H 1.232 2.642 -0.567", "H 1.401 1.175 -1.231", "H 3.289 0.385 -2.024", "H -0.636 1.731 2.251", "H 2.090 0.025 -2.941", "H 0.668 -2.060 -0.899", "H 1.976 -1.139 -1.101", "H 1.446 -1.458 0.402"], "the products' complex": ["O 1.083 -2.265 -0.381", "Si 2.065 -1.243 0.466", "O 1.870 0.207 -0.275", "O 3.598 -1.779 0.502", "O 1.679 -1.092 2.034", "Si -2.202 0.281 1.554", "F -2.976 -0.701 2.656", "F -3.193 1.520 1.863", "F -0.818 0.223 2.419", "O -0.356 2.969 -1.080", "S -0.557 2.606 0.307", "O 0.830 2.260 0.945", "O -1.136 3.598 1.165", "O -1.329 1.301 0.307", "O -0.943 -1.292 -1.720", "O 0.461 0.713 -2.527", "O -2.483 -0.753 0.286", "H 1.101 -3.219 -0.201", "H 1.538 0.282 -1.206", "H 4.045 -2.014 -0.325", "H -0.499 -0.459 -2.110", "H 1.287 1.483 0.475", "H 0.834 -0.671 2.273", "H -0.196 -1.776 -1.243", "H 0.139 1.600 -2.254", "H 0.738 0.782 -3.454", "H -1.587 -1.010 -0.985", "H -2.994 -1.548 0.509"], "saddle 4": ["O 0.763 -0.434 2.631", "Si -0.523 -1.064 1.885", "O -1.186 -2.061 2.990", "O -1.584 0.097 1.377", "O -0.193 -1.917 0.537", "Si 0.607 -2.178 -0.827", "F 2.170 -2.498 -0.776", "F 0.105 -1.497 -2.189", "F 0.095 -3.682 -1.167", "O 0.715 1.845 -1.660", "S 1.829 0.970 -1.272", "O 2.665 0.561 -2.374", "O 1.341 -0.137 -0.425", "O 2.771 1.812 -0.331", "O -1.712 1.256 -0.951", "O -2.598 -0.494 -2.571", "O 1.574 2.106 1.976", "H 1.084 0.462 2.370", "H -1.880 -2.680 2.716", "H -2.021 0.653 2.042", "H -0.765 1.490 -1.224", "H -1.665 0.806 -0.048", "H -1.826 -1.027 -2.828", "H -2.947 -0.127 -3.400", "H -2.080 0.566 -1.628", "H 2.328 1.985 0.565", "H 2.140 2.501 2.661", "H 0.795 2.686 1.922"], "intermediate 4": ["O -1.370 1.186 1.450", "Si -1.914 -0.320 1.076", "O -0.679 -1.357 1.369", "O -3.205 -0.572 2.032", "O -2.322 -0.501 -0.475", "Si -1.948 -0.310 -2.052", "F -1.080 -1.425 -2.843", "F -2.240 1.108 -2.776", "F -3.377 -0.954 -2.596", "O 0.812 1.075 -3.570", "S 0.983 0.768 -2.178", "O 1.827 -0.538 -2.119", "O -0.309 0.437 -1.473", "O 1.653 1.791 -1.384", "O 2.579 0.210 2.141", "O 1.781 -1.572 0.205", "O 1.111 2.013 1.195", "H -1.998 1.922 1.526", "H -0.434 -1.532 2.292", "H -3.802 -1.315 1.856", "H 2.465 -0.508 1.472", "H 3.518 0.452 2.118", "H 1.829 -0.971 -1.175", "H 2.079 -2.496 0.206", "H 0.851 -1.578 0.545", "H 1.736 1.285 1.629", "H 1.298 1.986 0.210", "H 0.156 1.716 1.318"], "saddle 5": ["O 1.716 -0.590 -1.734", "Si 0.149 -1.003 -1.817", "O -0.172 -1.058 -3.409", "O -0.225 -2.425 -1.118", "O -0.723 0.198 -1.035", "Si -2.466 0.194 -0.565", "F -2.750 -0.727 -1.882", "F -2.384 1.816 -0.550", "F -4.099 0.254 -0.256", "O -0.036 -1.582 1.495", "S -1.092 -0.699 1.995", "O -0.623 0.688 2.159", "O -1.782 -1.209 3.155", "O -2.203 -0.641 0.871", "O 2.575 -0.753 0.898", "O 1.688 1.501 1.507", "O 0.471 2.297 -0.945", "H 2.161 -0.648 -0.859", "H -1.089 -1.191 -3.690", "H -0.199 -2.408 -0.137", "H 1.835 -1.280 1.271", "H 0.751 1.198 1.824", "H 3.401 -1.118 1.254", "H 2.206 0.615 1.284", "H 2.137 1.976 2.231", "H 1.042 2.282 -0.147", "H -0.140 3.046 -0.833", "H -0.149 1.266 -0.969"], "intermediate 5": ["O -1.715 0.183 1.766", "Si -0.451 -0.820 1.792", "O 0.905 -0.275 2.491", "O -0.984 -2.161 2.524", "O -0.043 -1.120 0.166", "Si 1.522 -1.923 -0.549", "F 1.464 -2.886 0.749", "F 0.626 -2.131 -1.874", "F 2.793 -2.753 -1.189", "O 1.584 1.574 0.577", "S 2.227 1.033 -0.622", "O 3.573 1.507 -0.830", "O 1.375 1.128 -1.811", "O 2.403 -0.528 -0.347", "O -2.086 -0.775 -1.416", "O -1.168 1.655 -1.754", "O -1.044 2.575 0.637", "H -1.585 1.100 1.420", "H 1.345 0.464 2.016", "H -0.394 -2.925 2.618", "H -0.178 1.454 -1.836", "H -1.621 0.755 -1.685", "H -1.254 2.103 -0.838", "H -2.940 -0.860 -0.958", "H -0.817 -1.031 -0.485", "H -2.145 -1.341 -2.205", "H -0.068 2.535 0.726", "H -1.323 3.462 0.916"], "held point 2": ["O -1.951 0.405 1.960", "Si -0.817 -0.759 2.129", "O 0.630 -0.171 2.622", "O -1.399 -1.705 3.333", "O -0.603 -1.605 0.748", "Si 2.074 -1.834 -1.281", "F 2.121 -3.175 -0.455", "F 0.703 -1.760 -2.054", "F 3.211 -1.897 -2.379", "O 1.714 1.538 0.652", "S 2.392 1.011 -0.521", "O 3.794 1.315 -0.609", "O 1.651 1.191 -1.766", "O 2.328 -0.611 -0.261", "O -2.164 -0.878 -1.407", "O -1.007 1.408 -1.760", "O -0.941 2.538 0.539", "H -1.684 1.232 1.498", "H 1.113 0.398 1.989", "H -1.015 -2.584 3.463", "H -0.021 1.259 -1.854", "H -1.463 0.500 -1.651", "H -1.105 1.918 -0.876", "H -3.111 -0.779 -1.216", "H -1.194 -1.416 -0.015", "H -2.114 -1.469 -2.177", "H 0.024 2.457 0.691", "H -1.168 3.474 0.662"], "saddle 6": ["O -0.118 -1.317 -1.435", "Si -0.776 0.051 -2.002", "O -0.829 0.093 -3.620", "O -2.214 0.418 -1.370", "O 0.383 1.294 -1.757", "Si 1.064 2.037 -0.151", "F 1.785 2.331 1.286", "F 2.471 2.087 -0.958", "F 0.392 3.473 -0.430", "O -2.147 0.234 1.435", "S -1.020 1.084 1.830", "O -0.201 0.475 2.880", "O -1.367 2.461 2.089", "O -0.133 1.047 0.504", "O 1.088 -1.648 2.059", "O -1.110 -2.365 0.832", "O 2.137 -0.559 0.020", "H -0.522 -1.780 -0.652", "H -1.329 -0.567 -4.123", "H -2.344 0.338 -0.399", "H 1.628 -1.250 1.269", "H 3.061 -0.706 -0.237", "H 0.863 1.580 -2.558", "H 0.663 -0.849 2.508", "H -1.722 -1.661 1.135", "H -1.592 -3.205 0.889", "H 0.304 -2.122 1.632", "H 1.583 -0.973 -0.677"]}, "run_times": ["search by a learned potential (OrbMol-v2) plus a model of solvation (28 atoms): 754 s on 32 vCPUs (AMD EPYC).", "convergence of saddles, with the descents to their ends, by B3LYP-D4 in C-PCM water, in PySCF, 11 runs (28 atoms): 383 to 2,776 s each on 16 vCPUs (AMD EPYC, Intel Xeon).", "relaxation of the lowest candidates by B3LYP-D4 in C-PCM water, in PySCF, 9 runs (28 atoms): 470 to 1,374 s each on 16 vCPUs (AMD EPYC, Intel Xeon).", "vibrations by B3LYP-D4 in C-PCM water, in PySCF, 16 runs (28 atoms): 706 to 1,441 s each on 32 vCPUs (AMD EPYC, Intel Xeon).", "def2-TZVPD single points in PySCF, in four functionals in SMD water, and in ωB97M-V also in C-PCM and a vacuum, 19 runs (28 atoms): 894 to 1,710 s each on 8 vCPUs (AMD EPYC, Intel Xeon).", "search by a learned potential (OrbMol-v2) plus a model of solvation, 4 runs (12 to 16 atoms): 83 to 413 s each on 16 vCPUs (AMD EPYC, Intel Xeon).", "relaxation of the lowest candidates by B3LYP-D4 in C-PCM water, in PySCF, 6 runs (7 to 16 atoms): 51 to 435 s each on 4 vCPUs (AMD EPYC, Intel Xeon).", "vibrations by B3LYP-D4 in C-PCM water, in PySCF, 3 runs (12 to 16 atoms): 113 to 191 s each on 16 vCPUs (AMD EPYC, Intel Xeon).", "def2-TZVPD single points in PySCF, in four functionals in SMD water, and in ωB97M-V also in C-PCM and a vacuum, 6 runs (7 to 16 atoms): 83 to 279 s each on 4 vCPUs (AMD EPYC, Intel Xeon).", "search by a learned potential (OrbMol-v2) plus a model of solvation, 3 runs (7 to 10 atoms): 141 to 242 s each on 4 vCPUs (AMD EPYC).", "vibrations by B3LYP-D4 in C-PCM water, in PySCF, 3 runs (7 to 10 atoms): 62 to 216 s each on 4 vCPUs (AMD EPYC)."]}